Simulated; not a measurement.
{"formula": "Fe2TcI8", "space_group": "C2/m", "property": "Mössbauer parameters", "of": {"nucleus": "57Fe"}, "method": {"name": "r²SCAN+rVV10", "program": "dft", "known_error": ""}, "notes": ["The parameters are for atoms at rest. Velocities are for the γ ray of 14.41 keV. They are calculated without the U, on the structure and in the magnetic order that r²SCAN+U+rVV10 gave. The splitting has the sign of eQVzz, for the excited level's tabulated quadrupole moment Q of +160 mb (Stone, IAEA, INDC(NDS)-0833, 2021).", "The isomer shift is against α-iron, at room temperature, from the density at the nucleus by a straight line that is fitted to the measured shifts of 37 sites. A negative field opposes the moment. The field isn't given as a value for a crystal with a gap, or with O, S, F, Cl or Br, since in high-spin iron(III) salts the functional gives only about 55% of the measured one, and in high-spin iron(II) salts the orbital and dipolar parts, which are left out, can cancel most of it.", "Spin–orbit coupling is left out, which can move the gradients at and beside I. In our tests it moved some heavy elements' by next to nothing, and Bi's in Bi₂Se₃ by over half.", "The gradients are those of the magnetic state, whose order, uneven filling of the orbitals or slight distortion can give a site a gradient or an asymmetry that the structure's symmetry forbids.", "Where the asymmetry is near 1, the signs and Vzz's axis say little.", "The remaining notes are on the crystal's structure and ground state.", "With spin–orbit coupling a gap in r²SCAN+U+rVV10 is usually too narrow, so it needn't be nearer the real one than the gap without.", "r²SCAN+U+rVV10 can choose the wrong magnetic order, or give one to a crystal that really has none."], "caution": "The crystal's structure or ground state is in some doubt; see the notes after the results.", "values": {"sites": {"Fe": {"isomer_shift_mm_per_s": 0.65, "quadrupole_splitting_mm_per_s": 2.44, "Vzz_1e21_V_per_m2": 12.8, "asymmetry": 0.96, "Vzz_axis": "at 28° to its shortest bond (to I)", "contact_hyperfine_field_T": null, "spin_moment_in_atomic_sphere_μB": 3.4}}}, "structure": {"cell": {"a": 14.518, "b": 8.217, "c": 6.858, "beta": 89.13}, "sites": [["Fe", "4i", 0.1683, 0, 0.5769], ["Tc", "2a", 0, 0, 0], ["I", "4i", 0.1662, 0, 0.1905], ["I", "4i", 0.3357, 0, 0.6843], ["I", "8j", 0.0701, 0.2364, 0.7573]], "relaxed_in": "r²SCAN+U+rVV10 (U = 2.5 eV on Fe)", "starting_structure": "a calculated one from the Alexandria database"}, "ground_state": {"method": "r²SCAN+U+rVV10", "program": "dft", "energy_above_hull_meV_per_atom": 70, "magnetic_order": "antiferromagnetic", "kind_of_order_is_decided_in_this_method": false}, "notes_on_the_results": {"notes": ["At Fe the calculation gives a contact hyperfine field of −11.4 T.", "By Löwdin's projections, Fe's d orbitals hold 6.44 electrons, and dxy + dx²−y² − (dxz + dyz)/2 − dz² is +0.67, with z along the axis of Vzz. These counts move charge from anions to cations, so they compare only between sites with like neighbours, and to about 0.03 electron. A positive imbalance makes Vzz more positive, but uneven p orbitals, which aren't counted, often outweigh it.", "The remaining notes are on the crystal's structure and ground state.", "The crystal's relaxation moved far from the starting structure.", "The magnetic order is undecided, since the lowest states are too close to rank with confidence.", "The gap depends on the order: in r²SCAN+U+rVV10 and on the same k-points, another state, with a net moment of 5.0 μB per formula unit, has a gap that is 0.14 eV narrower.", "In its magnetic order, a distortion strains the crystal by up to 0.2% and shifts atoms by up to 0.02 Å, which is averaged out in the structure that is given.", "The electrons with a U may settle in several states, and this is the lowest that a search found in this cell.", "The ground state's band edges weren't searched for again with spin–orbit coupling, so its gap with that may be too wide.", "The crystal has moments on Tc, which has no U, and in our tests on such compounds the gap in r²SCAN+U+rVV10 was typically a third of HSE06's."]}, "run_times": {"this_property": ["r²SCAN+rVV10 single point, 3 runs (22 atoms, spin-polarised): from 1.7 min (18 k-points) to 9.5 min (48 k-points) on 16 vCPUs (Intel Xeon), summing to 17 min.", "r²SCAN+rVV10 single point with electric field gradients (22 atoms, 48 k-points, spin-polarised): 7.7 min on 16 vCPUs (Intel Xeon).", "Together these used 6.6 vCPU-hours."]}}